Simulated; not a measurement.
{"formula": "Sc6Pd5Zn", "space_group": "Cmmm", "property": "orbital make-up of the electronic states", "method": {"name": "r²SCAN, with Löwdin's projections of the states", "program": "our DFT code", "known_error": "In our tests on 61 crystals, our DFT code and VASP agreed within 0.05 eV on a centre and 1 point on a share nine times in ten, but another choice of orbitals often changes a share by 10 to 60% of itself, and typically moves a centre by 0.1 eV, or by 0.3 for an early metal's d and 0.7 for a metal's p."}, "notes": ["Our DFT code projects the states on free atoms' orbitals, made orthogonal by Löwdin's method, and our own script averages over energy, so counts and shares are approximate.", "A shell's centre is the mean energy of the middle 80% of its filled states, over all its element's atoms, and its marks are the means around their 10% and 90% points. Its count includes its share of the bonds, so a formally empty shell has one too.", "In our tests against measurement (in arXiv:1505.05245 and arXiv:2007.11150), r²SCAN put the d states of Zn and Cd 1.6 to 3.2 eV too high.", "Energies are from the Fermi level, and states are counted down to −12 eV, or −17 for Sc 3d and Zn 3d. A shell may have gaps between its marks, so its centre is a mean and needn't be a level. Weight in a distant band can pull a mark far out, and the centre too.", "Densities of states are of both spins, and are converged to about 5%, except beside narrow peaks and in dips. Those at the Fermi level are averaged over about 0.1 eV, so beside a steep edge they take in its tail.", "The rest of the states lies in shells that aren't named, such as most elements' outer s, or in no orbital, as between the atoms. Most metals' empty p shells aren't projected on, so their neighbours' counts and shares take in part of that weight.", "The d shell of Sc is wide enough to take in part of the neighbours' states, so its weight in the filled states and at the Fermi level can be too high."], "structure": {"cell": {"a": 4.65, "b": 13.98, "c": 6.632}, "sites": [["Sc", "4k", 0, 0, 0.2472], ["Sc", "8n", 0, 0.3326, 0.2494], ["Pd", "2b", 0.5, 0, 0], ["Pd", "4i", 0, 0.1686, 0], ["Pd", "4j", 0, 0.1646, 0.5], ["Zn", "2c", 0.5, 0, 0.5]], "relaxed_in": "r²SCAN", "starting_structure": "a calculated one from the Alexandria database"}, "values": {"filled_shells": {"Sc 3d": {"electrons_per_atom": 1.8, "centre_eV": -2.27, "lower_mark_eV": -4.5, "upper_mark_eV": -0.3}, "Pd 4d": {"electrons_per_atom": 9.3, "centre_eV": -3.69, "lower_mark_eV": -4.5, "upper_mark_eV": -2.6}, "Zn 3d": {"electrons_per_atom": 9.9, "centre_eV": -7.45, "lower_mark_eV": -7.5, "upper_mark_eV": -7.4}}, "states_at_the_fermi_level_per_eV_per_atom": 0.62, "mean_states_per_eV_per_atom_in_ranges_from_the_fermi_level": {"−1.5 to 0 eV": 0.5, "−0.3 to 0 eV": 0.58, "0 to 0.3 eV": 0.66, "0 to 1.5 eV": 1.09}, "shares_at_the_fermi_level_percent": {"Sc 3d": 55, "Pd 4d": 13, "the rest": 31}, "states_at_the_fermi_level_per_eV_per_atom_of_its_element": {"Sc 3d": 0.68, "Pd 4d": 0.2, "Zn 3d": 0.012}}, "ground_state": {"method": "r²SCAN", "program": "our DFT code", "energy_above_hull_meV_per_atom": 5, "magnetic_order": "none"}, "notes_on_the_results": {"notes": ["Within 1.5 eV of the Fermi level the density of states, per eV and atom and averaged over about 0.1 eV, is highest (1.59) at +1.05 eV. Within 1.5 eV of the Fermi level it is lowest (0.33) at −1.40 eV."]}, "run_times": {"this_property": ["Our DFT code, r²SCAN single point with density of states (12 atoms, 384 k-points, 2,250-point k-mesh for the density of states): 47 s on 16 vCPUs (AMD EPYC)."]}}